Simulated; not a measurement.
{"reaction": "GaH2(OH) → GaH(OH) + H", "what": "Loss of H from dihydrido(hydroxo)gallium as a radical, in the gas", "ligands": {"OH": "hydroxo"}, "about": "Each species is calculated as one uncharged molecule in vacuum, in its lowest form found, whatever its form in a real solid, liquid or vapour. Molecules are chosen to fill series, and some have never been made.", "series": ["Loss of H from MH2(OH) as a radical, in the gas", "Loss of X from Ga(OH)X2 as a radical, in the gas", "Loss of H from GaH2Z as a radical, in the gas"], "method": {"program": "Our DFT code, in Gaussian basis sets, with all electrons and scalar relativity (X2C).", "structures": "Shapes, conformers and spins were searched with the learned potential OrbMol-v2. The lowest few of each spin were then relaxed in PBE0-D3(BJ), which also gave the harmonic vibrations. That used x2c-TZVPPall on C and H, and the energies' basis on other atoms.", "energies": "Single points on those structures, each with a search for lower electronic states, in x2c-TZVPPall (quadruple zeta from K on) with added diffuse functions, and with no counterpoise correction. Open shells are unrestricted, and so is a singlet where that lowers it. Each species has the spin that is lowest in ωB97M-V, which is the main method. ωB97M(2) is a double hybrid.", "CCSD(T)": "On restricted Hartree–Fock orbitals, in x2c-TZVPPall, plus MP2's change on going to x2c-QZVPPall with added diffuse functions. Hf to Hg instead have cc-pwCVTZ-PP and cc-pwCVQZ-PP, with core potentials. The valence is correlated, with any shells just under it, and the rest is frozen. It isn't extrapolated to a complete basis.", "ωB97M-V in PySCF": "A repeat in a second code, PySCF, on the same structures, in def2-TZVPPD, which has core potentials beyond Kr and otherwise no relativity.", "thermal_terms": "An ideal gas at 1 bar, of rigid rotors with PBE0-D3(BJ)'s unscaled harmonic vibrations. The entropy of modes under about 100 cm⁻¹ is damped by Grimme's formula. Only one conformer counts, so entropies and free energies of floppy molecules are rough. All the methods share these terms, and the spin–orbit shift.", "charges_and_bond_orders": "Intrinsic charges and spin populations come from our DFT code's own form of intrinsic atomic orbitals, and bond orders are Wiberg–Mayer indices in similar orbitals.", "spin_orbit_coupling": "Only degenerate radicals' first-order lowering is counted, from their PBE0 orbitals, or for a free atom from our DFT code's built-in PBE atom."}, "check_against_measurements": "This reaction counts as unchecked, as the check had too few cases like it. On 36 measured main-group bond enthalpies (nearly all to H, halogens or alkyls, and none of them to Ga or In), ωB97M-V is off by a mean of 10 kJ/mol (3.1%), and passes the marks that were set beforehand.", "check_of_the_search": "Of 139 random reactions that were searched again, with 2.5 times the effort and other random starts, 0 of 263 species and 2 of 32 saddles came out over 4 kJ/mol lower. The largest fall in a barrier was 41 kJ/mol (13%). The reaction enthalpies moved by a mean of 0.1 kJ/mol (0.04%). That leaves out 1 whose repeat hadn't ended.", "products_less_reactants": {"enthalpy_at_298_K_kJ_per_mol": {"ωB97M-V": 329.9, "PBE0-D3(BJ)": 316.8, "r²SCAN-D4": 318.9, "ωB97M(2)": 332.2, "CCSD(T)": 336.4, "ωB97M-V in PySCF": 331.4}, "agreement": "The 6 values agree on its sign. They span 20 kJ/mol, or 6% of ωB97M-V's.", "its_parts_kJ_per_mol": {"ωB97M-V electronic energy": 346.7, "spin–orbit shift": 0.0, "PBE0-D3(BJ) zero-point energy": -22.5, "heating to 298 K": 5.7}, "PBE0-D3(BJ)_entropy_at_298_K_J_per_mol_K": 116, "ωB97M-V_Gibbs_energy_at_1_bar_kJ_per_mol": {"298 K": 295, "500 K": 271, "700 K": 247}, "D3(BJ)_dispersion's_part_of_PBE0's_value_kJ_per_mol": 0.8}, "the_broken_bond_in_PBE0-D3(BJ)": {"ligand": "H", "distances_Å": {"Ga–H": 1.549}, "bond_order": 0.91, "relaxed_force_constant_N_per_m": 231, "ligand's_intrinsic_charge_e": -0.18, "ligand's_Bader_charge_e": -0.38, "electronic_energy_to_part_the_unrelaxed_fragments_kJ_per_mol": 334, "their_relaxation_afterwards_kJ_per_mol": {"the rest": -2, "the ligand": 0}}, "ceilings_on_the_rate": {"method": "A rough ceiling, as no path was searched: the equilibrium constant, times the rate at which the two products would rejoin if every collision of hard spheres 5 Å across did so, and at most kT/h. A barrier to rejoining, a change of spin or the need to line up makes the real rate lower, perhaps by powers of ten. It's the forward rate alone, in the high-pressure limit, so a small molecule at a reactor's pressure can be far slower, and a surface far faster. The rates aren't checked against measurements, and an error of 10 kJ/mol changes one 8-fold at 300 °C. The methods share their entropies, whose error can be tenfold too, and isn't in the spread.", "200 °C": {"log10_of_the_rate_per_s": {"ωB97M-V": -19.7, "PBE0-D3(BJ)": -18.3, "r²SCAN-D4": -18.5, "ωB97M(2)": -20.0, "CCSD(T)": -20.4}, "spread_across_methods_in_powers_of_ten": 2.2, "in_ωB97M-V": {"set_by": "the products' parting", "ΔH_kJ_per_mol": 332, "log10_of_the_prefactor_of_exp(−ΔH/RT)_per_s": 16.9}}, "300 °C": {"log10_of_the_rate_per_s": {"ωB97M-V": -13.4, "PBE0-D3(BJ)": -12.2, "r²SCAN-D4": -12.4, "ωB97M(2)": -13.6, "CCSD(T)": -14.0}, "spread_across_methods_in_powers_of_ten": 1.8, "in_ωB97M-V": {"set_by": "the products' parting", "ΔH_kJ_per_mol": 333, "log10_of_the_prefactor_of_exp(−ΔH/RT)_per_s": 17.0}}, "400 °C": {"log10_of_the_rate_per_s": {"ωB97M-V": -8.9, "PBE0-D3(BJ)": -7.9, "r²SCAN-D4": -8.0, "ωB97M(2)": -9.1, "CCSD(T)": -9.4}, "spread_across_methods_in_powers_of_ten": 1.5, "in_ωB97M-V": {"set_by": "the products' parting", "ΔH_kJ_per_mol": 333, "log10_of_the_prefactor_of_exp(−ΔH/RT)_per_s": 17.0}}}, "species": [{"species": "GaH2(OH)", "name": "dihydrido(hydroxo)gallium", "formula": "H3GaO", "spin": "singlet", "starts_relaxed": {"by the learned potential": 24, "by DFT, until clearly higher": 3}, "in_PBE0-D3(BJ)": {"bonds_to_the_centre": [{"ligand": "H", "count": 2, "distances_Å": {"Ga–H": 1.54}, "bond_order": 0.94, "relaxed_force_constant_N_per_m": 242, "ligand's_intrinsic_charge_e": -0.16}, {"ligand": "OH", "count": 1, "distances_Å": {"Ga–O": 1.781}, "bond_order": 0.92, "relaxed_force_constant_N_per_m": 371, "ligand's_intrinsic_charge_e": -0.44}], "angles_degrees": {"H–Ga–H": [129], "H–Ga–O": [113, 117]}, "centre's_charge_e": {"intrinsic": 0.78, "Bader": 1.39}, "dipole_moment_D": 1.5, "highest_filled_level_eV": -8.58, "orbital_gap_eV": 7.33, "zero_point_energy_kJ_per_mol": 70.8, "entropy_at_298_K_J_per_mol_K": 263, "strongest_harmonic_infrared_bands_[cm⁻¹,km/mol]": [[472, 96], [682, 174], [854, 101], [1998, 145], [2044, 126]], "atoms_Å": "Ga 0.000 0.000 0.000; H 0.394 -1.462 -0.280; H 0.670 1.308 -0.489; O -1.439 0.155 1.039; H -1.697 1.058 1.222"}}, {"species": "GaH(OH)", "name": "hydrido(hydroxo)gallium", "formula": "H2GaO", "spin": "doublet", "⟨S²⟩_in_ωB97M-V": 0.754, "starts_relaxed": {"by the learned potential": 24, "by DFT, until clearly higher": 3}, "in_PBE0-D3(BJ)": {"bonds_to_the_centre": [{"ligand": "H", "count": 1, "distances_Å": {"Ga–H": 1.588}, "bond_order": 0.92, "relaxed_force_constant_N_per_m": 182, "ligand's_intrinsic_charge_e": -0.13}, {"ligand": "OH", "count": 1, "distances_Å": {"Ga–O": 1.791}, "bond_order": 0.97, "relaxed_force_constant_N_per_m": 340, "ligand's_intrinsic_charge_e": -0.43}], "angles_degrees": {"H–Ga–O": [114]}, "centre's_charge_e": {"intrinsic": 0.56, "Bader": 0.96}, "centre's_intrinsic_spin_population": 0.74, "dipole_moment_D": 1.52, "highest_filled_level_eV": -5.93, "orbital_gap_eV": 3.22, "zero_point_energy_kJ_per_mol": 48.3, "entropy_at_298_K_J_per_mol_K": 264, "strongest_harmonic_infrared_bands_[cm⁻¹,km/mol]": [[413, 53], [662, 109], [799, 114], [1765, 171], [3918, 76]], "atoms_Å": "Ga 0.000 0.000 0.000; H 1.223 -1.007 0.105; O 0.468 1.655 -0.501; H -0.248 2.287 -0.573"}}, {"species": "H", "name": "hydrogen atom", "formula": "H", "smiles": "[H]", "spin": "doublet", "⟨S²⟩_in_ωB97M-V": 0.75}], "run_times": ["search over shapes, conformers and spins, with the learned potential OrbMol-v2, 2 runs (4 to 5 atoms): 23 to 26 s each on 4 vCPUs (AMD EPYC).", "PBE0-D3(BJ) relaxations and vibrations, in our DFT code, 3 runs (1 to 5 atoms): 4 to 88 s each on 4 vCPUs (AMD EPYC, Intel Xeon).", "single points in four functionals, with PBE0's charges and bond orders, in our DFT code, 3 runs (1 to 5 atoms): 7 to 34 s each on 4 vCPUs (AMD EPYC, Intel Xeon).", "CCSD(T) in a triple-zeta basis, and MP2 in a quadruple-zeta one, in our DFT code, 3 runs (1 to 5 atoms): 2 to 16 s each on 4 vCPUs (AMD EPYC).", "PBE0-D3(BJ) single points of the two unrelaxed fragments, in our DFT code (4 atoms): 6 s on 4 vCPUs (AMD EPYC)."]}